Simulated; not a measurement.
{"formula": "C14H18Cl2N2O2", "space_group": "P-1", "property": "band gap", "method": {"name": "HSE06, without phonons or spin–orbit coupling, but for the values that name the coupling", "program": "dft", "known_error": ""}, "notes": ["Coordinates of k are in the reciprocal axes of the conventional cell."], "values": {"band_gap_eV": 3.81, "gap_type": "indirect", "valence_top_at": "zone-boundary point k = (0.5, 0, 0)", "conduction_bottom_at": "zone-boundary point k = (0.5, 0, 0.5)", "least_direct_gap_eV": 3.84, "least_direct_gap_at": "zone-boundary point k = (0.5, 0, 0)", "band_gap_with_spin_orbit_eV": 3.81}, "structure": {"cell": {"a": 5.308, "b": 8.097, "c": 8.64, "alpha": 83.29, "beta": 74.42, "gamma": 87.8}, "sites": [["C", "2i", 0.0325, 0.4273, 0.4533], ["C", "2i", 0.0843, 0.8386, 0.6103], ["C", "2i", 0.1431, 0.7043, 0.5202], ["C", "2i", 0.1504, 0.1564, 0.2728], ["C", "2i", 0.2601, 0.6014, 0.9117], ["C", "2i", 0.2717, 0.4194, 0.335], ["C", "2i", 0.3318, 0.2845, 0.2451], ["H", "2i", 0.0524, 0.9433, 0.1927], ["H", "2i", 0.103, 0.6395, 1.0109], ["H", "2i", 0.1861, 0.5849, 0.8083], ["H", "2i", 0.2235, 0.9383, 0.5924], ["H", "2i", 0.2496, 0.0716, 0.0489], ["H", "2i", 0.3304, 0.7038, 0.4313], ["H", "2i", 0.3475, 0.4843, 0.9486], ["H", "2i", 0.3764, 0.9537, 0.185], ["H", "2i", 0.4124, 0.5186, 0.3106], ["O", "2i", 0.4457, 0.7337, 0.8724], ["N", "2i", 0.2115, 0.0226, 0.1704], ["Cl", "2i", 0.2842, 0.1814, 0.8077]], "relaxed_in": "r²SCAN+rVV10", "starting_structure": "a measured one from the Crystallography Open Database"}, "ground_state": {"method": "r²SCAN+rVV10", "program": "dft", "energy_above_hull_meV_per_atom": 186, "band_gap_eV": 3.09, "magnetic_order": "none"}, "notes_on_the_results": {"notes": ["Spin–orbit coupling doesn't change the gap in r²SCAN on this structure, and so is taken not to change HSE06's."]}, "run_times": {"this_property": ["HSE06 single point with band energies (38 atoms, 16 k-points, bands at 4 k-points): 23 s on 16 vCPUs (Intel Xeon).", "r²SCAN single point, 2 runs (38 atoms): 7 s (112 k-points) and 13 s (32 k-points) on 16 vCPUs.", "r²SCAN single point with band energies, 2 runs (38 atoms, 32 k-points): 9 s (bands at 45 k-points) and 21 s (bands at 112 k-points) on 16 vCPUs.", "r²SCAN+SOC single point with band energies (38 atoms, 32 k-points, with a search for the band edges over many further k-points): 28 s on 16 vCPUs (Intel Xeon).", "Together these used 27 vCPU-minutes.", "Of these, the runs added for a study of the band edges with spin–orbit coupling (methods run: r²SCAN, r²SCAN+SOC) used 21 vCPU-minutes.", "A calculation may also rest on runs that weren't added for it."]}}